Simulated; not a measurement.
{"formula": "Ca2MgPd3As4", "space_group": "P-4m2", "property": "relaxed structure and formation energy", "method": {"name": "r²SCAN", "program": "dft", "known_error": "On compounds other than oxides and halides in our tests, it missed measured formation enthalpies by 0.06 eV per atom and volumes by 1.6% on average. Its competing phases and elements may have used any of our builds. Put on one zero, their energies agreed within 0.13 meV per atom in nine of ten, but about one magnetic run in fifty ended in another state."}, "notes": ["A learned potential took the relaxation's first steps, and DFT finished it. No distortion of lower symmetry was looked for, except any that an order of spins or orbitals brings, so the crystal may be unstable against one.", "The hull is built from a list of measured and predicted phases of these elements, in the same method. Most of those were relaxed by a learned potential and then loosely by DFT, which in a few left the potential's cell as it was.", "In our tests the cohesive energies of 22 transition metals missed by 0.4 eV per atom on average, and a compound carries its elements' errors in proportion.", "The states at the Fermi level are averaged over about 0.1 eV.", "A label such as Pd1 counts that element's sites, in the structure's order.", "Our list of phases has no other structure of this formula, so none was compared."], "structure": {"cell": {"a": 4.232, "c": 10.941}, "sites": [["Ca", "2g", 0, 0.5, 0.2561], ["Mg", "1a", 0, 0, 0], ["Pd", "1b", 0.5, 0.5, 0], ["Pd", "2g", 0, 0.5, 0.6278], ["As", "1c", 0.5, 0.5, 0.5], ["As", "1d", 0, 0, 0.5], ["As", "2g", 0, 0.5, 0.8541]], "relaxed_in": "r²SCAN", "before_relaxation": {"source": "a calculated one from the Alexandria database", "space_group": "P-4m2", "cell": {"a": 4.241, "c": 11.124}, "sites": [["Ca", "2g", 0, 0.5, 0.2542], ["Mg", "1a", 0, 0, 0], ["Pd", "1b", 0.5, 0.5, 0], ["Pd", "2g", 0, 0.5, 0.6313], ["As", "1c", 0.5, 0.5, 0.5], ["As", "1d", 0, 0, 0.5], ["As", "2g", 0, 0.5, 0.8547]]}}, "values": {"formation_energy_eV_per_atom": -0.82, "energy_above_hull_meV_per_atom": 75, "cohesive_energy_eV_per_atom": 3.79, "band_gap_eV": 0.0, "states_at_fermi_level_per_eV_per_atom": 0.41, "unenhanced_sommerfeld_coefficient_mJ_per_K2_per_mol_of_atoms": 0.97, "density_g_per_cm3": 6.13, "volume_Å3_per_atom": 19.59, "magnetic_order": "none", "dimensions_of_bonding": 3, "is_polar": false, "nearest_neighbours_Å": {"Pd–As": 2.48, "Mg–As": 2.65, "Ca–As": 3.23}, "neighbours": {"Ca": "8 As (4 at 3.23 and 4 at 3.41 Å) and 4 Pd at 3.25 Å", "Mg": "4 As at 2.65 Å and 4 Pd at 2.99 Å [MgAs₄ tetrahedron]", "Pd1": "4 As at 2.65 Å and 4 Mg at 2.99 Å [PdAs₄ tetrahedron]", "Pd2": "5 As (1 at 2.48 and 4 at 2.54 Å)", "As1 and As2": "4 Pd at 2.54 Å, 4 As at 2.99 Å and 4 Ca at 3.41 Å", "As3": "3 Pd (1 at 2.48 and 2 at 2.65 Å), 2 Mg at 2.65 Å and 4 Ca at 3.23 Å"}, "shortest_distances_of_other_pairs_Å": {"Ca–Mg": 3.51}, "lowest_mixture_of_other_formulas": [{"formula": "Ca2Pd3As3", "space_group": "Immm", "share_of_atoms": 0.48, "formation_energy_eV_per_atom": -0.917, "structure_is_by_analogy": true}, {"formula": "CaMg2As2", "space_group": "P-3m1", "share_of_atoms": 0.25, "formation_energy_eV_per_atom": -1.137, "structure_is_from": "the Materials Project"}, {"formula": "CaPd3As2", "space_group": "C2/m", "share_of_atoms": 0.18, "formation_energy_eV_per_atom": -0.775, "structure_is_from": "Alexandria"}, {"formula": "PdAs2", "space_group": "Pa-3", "share_of_atoms": 0.09, "formation_energy_eV_per_atom": -0.345, "structure_is_from": "the Materials Project"}], "energy_above_that_mixture_meV_per_atom": 75}, "notes_on_the_results": {"notes": ["Through its 8 As, Ca shares faces with 4 Ca and 5 Pd, edges with 4 Ca, 2 Mg and 2 Pd, and corners with 4 Ca, 4 Mg and 8 Pd. Through its 4 As, Mg shares edges with 4 Ca and 4 Pd, and corners with 8 Ca, 4 Mg (Mg–As–Mg 106°) and 4 Pd. Through its 4 As, Pd1 shares edges with 4 Ca and 4 Mg, and corners with 8 Ca and 8 Pd (Pd–As–Pd 106 to 127°). Through its 5 As, Pd2 shares faces with 5 Ca, edges with 4 Pd, and corners with 4 Ca, 2 Mg and 6 Pd (Pd–As–Pd 113 to 127°).", "The formation energy is relative to fcc Ca, hcp Mg, fcc Pd (ferromagnetic in r²SCAN, unlike the real metal; the moments lower that metal by about 10 meV per Pd atom) and black As (not its usual form).", "No lower state came from starting with parallel or opposed spins."]}, "run_times": {"relaxation_and_ground_state": ["The learned potential PET-MAD, first guess at the structure, which DFT may not use (10 atoms): 13 s on 4 vCPUs (AMD EPYC).", "r²SCAN single point, 9 runs (10 atoms): from 14 s (196 k-points, light settings) to 40 s (196 k-points, spin-polarised, light settings) on 4 vCPUs (AMD EPYC), summing to 3.7 min.", "r²SCAN single point, 3 runs (20 atoms, spin-polarised, light settings): from 15 s (98 k-points) to 23 s (108 k-points) on 16 vCPUs (AMD EPYC), summing to 56 s.", "r²SCAN relaxation (10 atoms, 196 k-points, 7 steps): 43 s on 4 vCPUs (AMD EPYC).", "r²SCAN single point with band energies (10 atoms, 256 k-points, bands at 130 k-points): 15 s on 16 vCPUs (AMD EPYC).", "Together these used 37 vCPU-minutes."]}}